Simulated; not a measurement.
{"formula": "Ti4Au2In5", "space_group": "P2/m", "property": "a calculation that gave no result", "of": {"calculation": "a Mössbauer calculation", "settings": {"element": "Au"}}, "method": {"name": "a Mössbauer calculation, for the crystal as relaxed in r²SCAN", "program": "dft"}, "notes": ["The remaining notes are on the crystal's structure and ground state.", "r²SCAN can give a metal moments that are too large, or that the real one lacks, and can choose the wrong order."], "structure": {"cell": {"a": 7.48, "b": 3.062, "c": 9.424, "beta": 94.37}, "sites": [["Ti", "2m", 0.2574, 0, 0.5673], ["Ti", "2m", 0.3101, 0, 0.1246], ["Au", "2n", 0.4244, 0.5, 0.362], ["In", "1b", 0, 0.5, 0], ["In", "2n", 0.044, 0.5, 0.3233], ["In", "2n", 0.338, 0.5, 0.8536]], "relaxed_in": "r²SCAN", "starting_structure": "a calculated one from the Alexandria database"}, "ground_state": {"method": "r²SCAN", "program": "dft", "energy_above_hull_meV_per_atom": 46, "magnetic_order": "antiferromagnetic"}, "notes_on_the_results": {"notes": ["The electrons settled in another state when they were calculated again."]}, "run_times": {"this_calculation": ["r²SCAN single point with electric field gradients, 3 runs (22 atoms, 420 k-points, spin-polarised, 800 eV cutoff): 5.9 to 8.0 min each on 32 vCPUs (AMD EPYC), summing to 20 min."]}}